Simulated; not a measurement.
{"material": "amorphous SiO₂/largely crystalline HfO₂ with an oxide layer of 75% Dy and 25% B", "family": "dipole layers between amorphous silica and largely crystalline hafnia", "design": {"dopant": "Dy", "codopant": "B", "share": 25}, "added_cations_1e14_per_cm2": {"B": 1.81, "Dy": 5.44}, "method": "Learned potentials made this structure. NEP89 quenched the two films, and PET-MAD relaxed them, and then, with every mass set to 25 u, melted the middle of the stack at 5000 K, held it at 3200 K for 4.5 ps, cooled it to 1400 K in 9 ps and then to 100 K, and relaxed it. r²SCAN in our DFT code at 500 eV (PAW, Γ point, dipole correction) then relaxed it for up to 12 steps, towards 0.12 eV/Å. Atoms tagged 0 stayed where the potentials put them, and those tagged 2 moved as one body. The undoped stacks' and crystalline oxides' values were calculated beforehand in our DFT code, with the same PAW files. A threshold shift is the vacuum step of a blank, which is the same stack with a layer of HfO₂, less this stack's. The learned potential is poor for open 4f shells, so it melted Y in place of Dy, and only the DFT relaxation tells the two apart. There Dy is trivalent, with its 4f electrons held in the core, so their levels are left out of the gap.", "check_against_measurements": "This method missed its check: for six elements, differences between mean shifts were 0.32 V off, where 0.25 was allowed and predicting no change gives 0.44. That supports a large change's direction, and not its size. The other quantities are unchecked. No measured shift was compared for B. Measured with Dy alone, in other stacks: about −0.25 V from a 1 nm cap, of which an unknown share reached the interface (Van Elshocht et al., Journal of Vacuum Science and Technology B 27, 209, 2009).", "limits": "There is no silicon channel, gate metal or fixed charge, and the layer was put at the interface by hand. The potentials have no explicit long-range electrostatics. PET-MAD's energies favour large dipoles more than r²SCAN's do, so it probably exaggerates differences between layers. The slab's free faces can set its gap. The melt's height is fixed by an assumed volume for each oxide, which the added thickness mostly repeats.", "note": "This is one small glass. Its step scatters from glass to glass by 0.6 to 1.2 V, depending on the layer, so only the mean of many is a prediction. A state's shares are as our DFT code divides it among the atoms, and another division would give other shares.", "caution": "Some of these results are doubtful; see the notes after them.", "zero_of_the_shifts": "The blank only adds HfO₂ to HfO₂, which should shift nothing, yet its vacuum step lies 0.26 ± 0.05 V from that of the stack with no layer, for an unknown cause. So the zero of these shifts is unsure by about that much, and those from the blank were mostly more negative than the measured ones. This layer's mean shift is negative from the blank and positive from the stack with no layer, so the calculation doesn't show which way it moves a threshold.", "threshold_shift_of_all_cells_V": {"mean": -0.259, "standard_error": 0.069, "cells": 128, "mean_from_the_stack_with_no_layer": 0.006}, "r2SCAN": {"vacuum_step_hafnia_less_silica_eV": 0.733, "slab_gap_eV": 3.355, "highest_filled_state_shares": {"O": 0.95, "Si": 0.0, "Hf": 0.05, "Dy": 0.0, "B": 0.0}, "lowest_empty_state_shares": {"O": 0.68, "Si": 0.3, "Hf": 0.0, "Dy": 0.02, "B": 0.0}, "threshold_shift_V": -1.701, "largest_force_left_eV_per_angstrom": 0.054, "dopants": {"B": {"effective_coordination_number": 2.96, "oxygen_bond_angstrom": 1.384, "share_of_its_oxygens_on_Si": 0.17, "share_of_its_oxygens_on_Hf": 0.5}, "Dy": {"effective_coordination_number": 5.02, "oxygen_bond_angstrom": 2.24, "share_of_its_oxygens_on_Si": 0.29, "share_of_its_oxygens_on_Hf": 0.75}}, "Si_O_Si_bridges": 43, "oxygens_on_one_Si": 9, "O_O_bonds": 0}, "structure_from_the_learned_potentials": {"cell_angstrom": [10.5, 10.5, 29.0], "elements": "O O O Si O O Si O O Si Si Si O O Si Si O Si O Si O Si Si Si O O Si O Si O O O Si Si O O Si O O Si O O Si O O O O O O O O O O Si O Si Si O O Si O O O O O O O O Si O O O O Hf Hf O O O O O O O O Hf Hf O O Hf O O O Hf O O O O Hf Hf O O O O Hf O Hf O O O Hf O Hf Hf O O O O O Hf Hf Hf O O O Hf Hf O O Hf O Hf O O O Hf O Hf O O O O Hf O Hf O Dy O Dy O O O B O O O Dy O B Dy O O O Dy O Dy", "tags": "01101111001111000100001000001101110101111011110100001100111001111000101021211221222121121211111111222211122221221211122112212211122222112112221111111111111111111111", "positions_angstrom": [[9.99, 1.163, 5.276], [6.532, 0.899, 10.903], [4.229, 8.706, 12.533], [6.334, 0.602, 7.066], [10.237, 8.207, 9.231], [7.854, 5.27, 12.313], [8.131, 3.749, 11.803], [0.5, 9.23, 11.427], [8.33, 4.993, 7.768], [7.31, 4.896, 9.033], [10.458, 1.688, 9.153], [3.65, 7.651, 9.213], [8.396, 9.61, 10.514], [0.67, 2.911, 9.957], [10.016, 8.405, 7.657], [2.273, 7.023, 6.886], [2.165, 5.665, 5.988], [7.651, 6.614, 11.436], [5.89, 4.426, 8.352], [10.462, 2.546, 6.065], [2.137, 4.033, 8.057], [7.879, 7.685, 5.843], [0.174, 2.808, 13.501], [8.198, 4.75, 6.152], [9.816, 9.944, 7.156], [5.176, 10.099, 6.514], [4.969, 8.501, 6.736], [7.59, 0.715, 6.047], [6.108, 1.454, 12.405], [7.281, 6.281, 9.873], [8.616, 7.689, 7.28], [2.445, 0.097, 18.242], [0.525, 5.761, 14.91], [9.642, 8.617, 10.661], [2.608, 6.528, 8.411], [7.866, 3.823, 10.173], [9.007, 10.452, 5.831], [2.94, 0.296, 14.14], [1.695, 2.332, 13.032], [7.671, 0.405, 9.864], [2.504, 0.384, 11.493], [3.49, 7.952, 6.291], [4.818, 7.335, 11.982], [9.095, 7.385, 11.531], [8.936, 1.419, 9.632], [6.515, 0.428, 13.601], [8.546, 9.016, 5.079], [1.026, 6.842, 13.851], [6.987, 0.029, 8.431], [0.841, 7.789, 6.935], [8.214, 6.169, 5.309], [1.482, 3.083, 5.704], [4.318, 6.977, 10.486], [2.934, 1.251, 12.809], [6.249, 7.796, 5.998], [5.566, 3.624, 6.953], [1.87, 3.943, 9.634], [4.52, 6.037, 12.905], [0.886, 0.369, 9.406], [2.477, 4.132, 6.472], [10.492, 2.224, 7.648], [7.019, 2.808, 12.521], [3.774, 4.907, 14.851], [2.662, 8.902, 9.673], [2.61, 4.63, 10.759], [5.664, 2.043, 7.266], [4.088, 3.887, 6.325], [4.992, 8.235, 8.325], [1.718, 9.955, 10.463], [6.736, 4.058, 5.905], [0.501, 4.121, 14.527], [9.41, 3.754, 5.722], [3.565, 0.428, 21.907], [3.47, 0.452, 19.851], [2.153, 5.685, 22.392], [4.695, 4.188, 17.667], [7.14, 7.618, 18.264], [8.774, 2.186, 23.872], [8.776, 9.182, 23.873], [1.517, 5.904, 16.248], [1.038, 0.436, 22.107], [6.289, 3.937, 22.107], [0.716, 9.186, 23.919], [6.067, 5.665, 18.304], [10.07, 0.435, 23.499], [7.718, 2.336, 20.29], [7.479, 5.654, 20.017], [2.154, 9.185, 22.392], [6.466, 7.528, 12.014], [8.775, 5.687, 23.874], [7.163, 2.326, 15.984], [8.84, 3.922, 19.611], [6.887, 8.999, 15.936], [6.614, 0.462, 18.012], [9.696, 7.432, 17.987], [10.077, 2.226, 18.886], [8.655, 7.31, 19.751], [5.764, 2.337, 17.51], [8.817, 7.43, 21.915], [3.524, 9.183, 23.865], [8.818, 0.43, 21.916], [0.715, 2.186, 23.92], [8.423, 7.553, 16.365], [9.351, 8.911, 15.036], [2.945, 7.656, 16.517], [6.29, 0.438, 22.107], [3.564, 3.932, 21.909], [1.036, 3.935, 22.104], [4.817, 7.435, 23.494], [2.107, 4.188, 18.326], [7.405, 9.186, 22.4], [2.152, 2.186, 22.392], [7.958, 9.127, 20.245], [5.963, 2.185, 23.92], [2.257, 5.744, 20.267], [7.131, 5.924, 16.409], [4.594, 7.24, 17.789], [4.817, 0.434, 23.492], [10.07, 3.934, 23.498], [2.521, 0.451, 16.391], [2.428, 2.203, 20.334], [1.039, 7.434, 22.106], [6.29, 7.437, 22.109], [3.539, 3.887, 19.722], [4.817, 3.935, 23.493], [5.964, 5.685, 23.921], [1.706, 9.084, 15.827], [5.795, 9.111, 17.785], [7.215, 3.846, 18.178], [7.404, 2.186, 22.399], [3.522, 2.183, 23.863], [3.524, 5.686, 23.864], [0.717, 5.684, 23.919], [10.069, 7.434, 23.498], [2.423, 9.14, 20.383], [0.834, 5.759, 18.553], [3.566, 7.431, 21.908], [9.766, 4.561, 17.805], [10.025, 5.693, 20.063], [8.814, 3.934, 21.916], [7.404, 5.686, 22.401], [5.964, 9.187, 23.92], [3.516, 7.478, 19.794], [4.122, 7.255, 14.904], [8.273, 0.482, 15.373], [9.483, 6.053, 15.343], [5.038, 9.405, 14.366], [2.075, 7.396, 18.323], [9.645, 3.343, 12.307], [9.895, 1.633, 14.286], [10.441, 1.642, 17.659], [4.478, 1.745, 12.512], [4.715, 2.099, 19.294], [4.188, 9.476, 16.462], [8.509, 0.579, 19.457], [4.761, 5.66, 19.854], [4.134, 6.019, 14.217], [2.805, 3.78, 16.321], [4.792, 9.278, 19.515], [4.02, 1.866, 16.411], [1.054, 1.906, 16.83], [0.662, 8.907, 13.941], [9.52, 0.671, 17.27], [8.379, 4.183, 16.201]]}, "structure_after_r2SCAN": {"cell_angstrom": [10.5, 10.5, 29.0], "elements": "O O O Si O O Si O O Si Si Si O O Si Si O Si O Si O Si Si Si O O Si O Si O O O Si Si O O Si O O Si O O Si O O O O O O O O O O Si O Si Si O O Si O O O O O O O O Si O O O O Hf Hf O O O O O O O O Hf Hf O O Hf O O O Hf O O O O Hf Hf O O O O Hf O Hf O O O Hf O Hf Hf O O O O O Hf Hf Hf O O O Hf Hf O O Hf O Hf O O O Hf O Hf O O O O Hf O Hf O Dy O Dy O O O B O O O Dy O B Dy O O O Dy O Dy", "tags": "01101111001111000100001000001101110101111011110100001100111001111000101021211221222121121211111111222211122221221211122112212211122222112112221111111111111111111111", "positions_angstrom": [[9.99, 1.163, 5.276], [6.539, 0.968, 10.833], [4.175, 8.625, 12.356], [6.334, 0.602, 7.066], [10.226, 8.169, 9.219], [7.896, 5.269, 12.271], [8.118, 3.743, 11.755], [0.502, 9.265, 11.355], [8.33, 4.993, 7.768], [7.31, 4.896, 9.033], [10.49, 1.652, 9.136], [3.665, 7.624, 9.201], [8.391, 9.617, 10.49], [0.753, 2.829, 9.956], [10.016, 8.405, 7.657], [2.273, 7.023, 6.886], [2.165, 5.665, 5.988], [7.68, 6.624, 11.425], [5.89, 4.426, 8.352], [10.462, 2.546, 6.065], [2.137, 4.033, 8.057], [7.879, 7.685, 5.843], [0.113, 2.728, 13.391], [8.198, 4.75, 6.152], [9.816, 9.944, 7.156], [5.176, 10.099, 6.514], [4.969, 8.501, 6.736], [7.59, 0.715, 6.047], [6.062, 1.512, 12.325], [7.34, 6.289, 9.854], [8.616, 7.689, 7.28], [2.269, 0.074, 17.965], [0.369, 5.711, 14.7], [9.639, 8.633, 10.632], [2.608, 6.528, 8.411], [7.846, 3.801, 10.131], [9.007, 10.452, 5.831], [3.04, 0.304, 13.954], [1.662, 2.307, 12.953], [7.682, 0.425, 9.848], [2.528, 0.45, 11.341], [3.49, 7.952, 6.291], [4.837, 7.263, 11.892], [9.11, 7.425, 11.541], [8.969, 1.408, 9.617], [6.405, 0.425, 13.468], [8.546, 9.016, 5.079], [0.848, 6.747, 13.586], [6.987, 0.029, 8.431], [0.841, 7.789, 6.935], [8.214, 6.169, 5.309], [1.482, 3.083, 5.704], [4.379, 6.871, 10.391], [2.943, 1.294, 12.68], [6.249, 7.796, 5.998], [5.566, 3.624, 6.953], [1.932, 3.876, 9.639], [4.601, 5.952, 12.791], [0.9, 0.311, 9.299], [2.477, 4.132, 6.472], [10.492, 2.224, 7.648], [6.997, 2.842, 12.494], [3.64, 4.823, 14.632], [2.676, 8.869, 9.651], [2.715, 4.547, 10.74], [5.664, 2.043, 7.266], [4.088, 3.887, 6.325], [4.992, 8.235, 8.325], [1.739, 9.951, 10.398], [6.736, 4.058, 5.905], [0.383, 4.051, 14.4], [9.41, 3.754, 5.722], [3.39, 0.456, 21.627], [3.278, 0.473, 19.583], [1.977, 5.713, 22.112], [4.502, 4.179, 17.439], [6.977, 7.595, 18.0], [8.598, 2.214, 23.592], [8.6, 9.21, 23.593], [1.369, 5.909, 16.008], [0.862, 0.463, 21.827], [6.113, 3.964, 21.827], [0.54, 9.214, 23.639], [5.878, 5.666, 18.062], [9.894, 0.462, 23.219], [7.553, 2.355, 19.998], [7.316, 5.666, 19.743], [1.978, 9.213, 22.112], [6.48, 7.528, 11.971], [8.599, 5.714, 23.594], [7.009, 2.315, 15.742], [8.67, 3.95, 19.356], [6.724, 8.999, 15.708], [6.506, 0.468, 17.741], [9.525, 7.428, 17.714], [9.933, 2.264, 18.612], [8.484, 7.328, 19.488], [5.614, 2.339, 17.278], [8.641, 7.457, 21.635], [3.348, 9.211, 23.585], [8.642, 0.458, 21.636], [0.539, 2.214, 23.64], [8.227, 7.51, 16.124], [9.154, 8.857, 14.813], [2.804, 7.654, 16.289], [6.114, 0.465, 21.827], [3.388, 3.96, 21.629], [0.86, 3.963, 21.824], [4.641, 7.463, 23.214], [1.92, 4.208, 18.079], [7.23, 9.214, 22.12], [1.976, 2.214, 22.112], [7.757, 9.145, 19.945], [5.787, 2.213, 23.64], [2.088, 5.779, 19.987], [6.93, 5.908, 16.129], [4.43, 7.251, 17.567], [4.641, 0.462, 23.212], [9.894, 3.962, 23.218], [2.388, 0.448, 16.136], [2.248, 2.226, 20.041], [0.863, 7.462, 21.826], [6.114, 7.464, 21.829], [3.367, 3.899, 19.458], [4.641, 3.963, 23.213], [5.788, 5.713, 23.641], [1.601, 9.083, 15.504], [5.659, 9.121, 17.585], [7.033, 3.86, 17.908], [7.228, 2.214, 22.119], [3.346, 2.211, 23.582], [3.348, 5.714, 23.584], [0.541, 5.712, 23.639], [9.893, 7.462, 23.218], [2.231, 9.159, 20.1], [0.664, 5.789, 18.302], [3.39, 7.459, 21.627], [9.578, 4.587, 17.555], [9.862, 5.723, 19.812], [8.638, 3.961, 21.636], [7.229, 5.714, 22.121], [5.788, 9.215, 23.64], [3.332, 7.505, 19.536], [4.001, 7.18, 14.72], [8.113, 0.451, 15.213], [9.324, 6.013, 15.108], [4.941, 9.373, 14.206], [1.896, 7.431, 18.058], [9.626, 3.293, 12.177], [9.818, 1.51, 14.077], [10.311, 1.655, 17.409], [4.45, 1.859, 12.336], [4.554, 2.086, 19.04], [4.046, 9.463, 16.259], [8.379, 0.596, 19.21], [4.597, 5.668, 19.608], [4.071, 5.936, 14.06], [2.616, 3.743, 16.107], [4.616, 9.314, 19.264], [3.872, 1.858, 16.199], [0.924, 1.909, 16.571], [0.438, 8.796, 13.747], [9.405, 0.666, 17.028], [8.188, 4.177, 15.965]]}, "notes_on_the_results": {"known_limit": "Where our DFT code holds a lanthanide's 4f shell in the core, it uses pslibrary's PAW files with an added f projector. That projector was set by agreement with VASP, so a repeat in VASP isn't wholly independent. "}, "run_times": ["melt and quench of 2 cells with the learned potential PET-MAD, 64 runs (164 atoms): 3,274 to 5,510 s each on 4 vCPUs (AMD EPYC).", "r²SCAN relaxation in our DFT code, 128 runs (164 atoms): 138 to 979 s each on 16 vCPUs (AMD EPYC, Intel Xeon).", "HSE06 single point in our DFT code, 4 runs (164 atoms): 504 to 807 s each on 16 vCPUs (AMD EPYC)."]}